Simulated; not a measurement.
{"formula": "TiP2O7", "space_group": "Pa-3", "property": "Bader charges", "method": {"name": "r²SCAN, with Bader's analysis of the density", "program": "our DFT code", "known_error": "In our tests on over 100 crystals, our DFT code's and VASP's mean charges of an element differed by 0.01 e in the median, and by about 0.3 e at most, in perchlorates, where our DFT code's match a calculation with all the electrons."}, "notes": ["Sites are numbered by element in the order of the structure's list, and are given only where an element's atoms differ by 0.05 e or more.", "A Bader charge is not an oxidation state: in a salt it's usually smaller, and in an alloy it also counts how the atoms share the space.", "Our own script averages the atoms' charges, and gives any maximum of the density on a bond between two like atoms of a non-metal or metalloid to those atoms.", "The remaining notes are on the crystal's structure and ground state.", "A real form can lie above another if it is made at high pressure or temperature. DFT can also misrank two forms, as r²SCAN puts rutile above anatase, and hcp Co above bcc.", "In a wide-gap oxide of Ti, V, Nb, Ta, Mo or W, the gap in r²SCAN is typically 0 to 15% below the measured edge of absorption, by our tests."], "structure": {"cell": {"a": 8.142}, "sites": [["Ti", "4a", 0, 0, 0], ["P", "8c", 0.3883, 0.3883, 0.3883], ["O", "4b", 0.5, 0.5, 0.5], ["O", "24d", 0.0583, 0.7129, 0.4147]], "relaxed_in": "r²SCAN", "starting_structure": "a calculated one from the Materials Project"}, "values": {"mean_charges_e": {"Ti": 2.51, "P": 3.94, "O": -1.48}, "charges_of_unlike_sites_e": {"O1": -1.62, "O2": -1.46}, "mean_basin_volumes_Å3": {"Ti": 6.7, "P": 2.7, "O": 16.8}}, "ground_state": {"method": "r²SCAN", "program": "our DFT code", "energy_above_hull_meV_per_atom": 26, "magnetic_order": "none"}, "notes_on_the_results": {"notes": ["The basins leave out 4% of the cell, where the density is under 0.001 electrons per bohr³.", "The remaining notes are on the crystal's structure and ground state.", "The crystal lies 26 meV per atom above another structure of this formula, one built by analogy with a form of TiAs₂O₇, in space group P2_1/c."]}, "run_times": {"this_property": ["Our DFT code, r²SCAN single point with Bader charges (40 atoms, 5×5×5 k-mesh): 17 s on 16 vCPUs (AMD EPYC)."]}}